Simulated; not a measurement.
{"formula": "Ba2PtAu", "space_group": "Amm2", "property": "optical response and colour of a metal", "method": {"name": "r²SCAN", "program": "dft", "known_error": "In our tests on 21 metals, its reflectance near 633 nm missed the measured one by 4 percentage points in the median, but by 19 to 28 in copper, TiN and AuAl₂, and in an earlier test by 38 in VN."}, "notes": ["The spectrum is that of independent particles, without local fields or spin–orbit coupling. The free electrons' damping isn't calculated, but taken as 0.1 eV. The transitions between bands are smeared by 0.1 eV, and their lifetimes, which would smooth peaks and dips, are left out.", "A reflectance is a flat surface's at normal incidence, and the colour is that of its mirror reflection in daylight. They and ε are means over polarisations. The film is free-standing and has that mean ε, and the sunlight is AM1.5G. The sphere is far smaller than the wavelength, and a value for a range is a mean over photon energy.", "r²SCAN puts the filled d bands of Au too high, so any transitions from them begin too low, in a true metal by some tenths of an eV.", "The lowest plasmon is taken as the first energy at which ε₁ rises through zero with an ε₂ under 2, or under 5 if that zero is sharp. The strongest peak of energy loss can lie far higher. Over 8 eV ε₁ often grazes zero, so the plasmon can be many eV wide, and another zero could have counted. Its energy hasn't been tested against measurement."], "structure": {"cell": {"a": 4.755, "b": 4.439, "c": 11.942}, "sites": [["Ba", "2a", 0, 0, 0], ["Ba", "2b", 0.5, 0, 0.274], ["Pt", "2a", 0, 0, 0.7152], ["Au", "2b", 0.5, 0, 0.5622]], "relaxed_in": "r²SCAN", "starting_structure": "a calculated one from the Materials Project"}, "values": {"unscreened_plasma_energy_of_free_electrons_eV": 3.84, "least_unscreened_plasma_energy_over_polarisations_eV": 3.35, "polarisation_of_plasmon_and_onset": "along a", "lowest_plasmon_eV": 8.25, "interband_onset_eV": null, "reflectance_percent": {"450 nm": 43, "550 nm": 40, "633 nm": 42, "650 nm": 42}, "permittivity_at_633_nm": {"ε1": 5.7, "ε2": 15}, "interband_ε2": {"0.5 eV": 10, "0.75 eV": 6.4, "1 eV": 6.3, "1.25 eV": 5.9, "1.5 eV": 6.1, "2 eV": 14, "3 eV": 10, "5 eV": 5.2}, "colour_CIELAB": {"L*": 70, "a*": 2, "b*": -3, "C*": 4}, "sunlight_absorbed_by_an_opaque_piece_percent": 57, "daylight_through_a_10_nm_film_percent": 35, "width_of_hyperbolic_range_eV": 0.0, "absorption_of_a_small_sphere_in_water_um2_per_um3": {"400 to 700 nm": 16, "700 to 1350 nm": 10}, "mean_interband_ε2_from_800_to_2500_nm": 6.9}, "ground_state": {"method": "r²SCAN", "program": "dft", "energy_above_hull_meV_per_atom": 14, "magnetic_order": "none"}, "notes_on_the_results": {"notes": ["The free electrons' plasma energy is 3.84 eV (4.2 along a, 3.9 along b and 3.4 along c). The plasmon is given for light polarised along a, where the crystal conducts best. That polarisation's ε₁ first rises through zero at 1.13 eV, but with an ε₂ of 6.8 that is too damped to count as a plasmon. The lowest zero that is sharp, or has little loss, is the plasmon at 8.25 eV.", "Up to 8 eV, the mean ε₂ of the transitions between bands has local peaks of 11 at 0.6 eV and 14 at 2.0 eV. For light polarised along a, the ε₂ of the transitions between bands is already over 1 at 0.3 eV, the lowest energy that is looked at, so no onset is given. A clear window, in which it stays under 1 just above the plasmon, is looked for only where the plasmon lies under 5 eV.", "At 633 nm, by axis, ε is 5.1 + 24i along a, 5.8 + 9.4i along b and 6.2 + 11i along c. Depending on the polarisation, it reflects 54% along a, 35% along b and 38% along c, a contrast of 19 points.", "Between 0.5 and 5 eV, a small sphere of it in water absorbs with its most prominent peak at 1.07 eV, where its cross-section for each volume is 19 μm² per μm³ and ε is −3.2 + 3.2i for the polarisation that absorbs most. By 5 eV that cross-section has risen further, to 87. The sphere's plasmon needs ε₁ near −3.5 and a small ε₂.", "From 2.36 eV to 5.64 eV, ε₁ is negative for one polarisation and positive for another, and that is the widest of several such stretches. But to count as hyperbolic it has to be larger in size than ε₂ in both, and no such range is 0.05 eV wide. Within that stretch it comes nearest at 4.32 eV, where ε is −2.2 + 5.1i along a, 2.2 + 5.8i along b and −1.6 + 5.7i along c."]}, "run_times": {"this_property": ["r²SCAN single point with independent-particle optics (4 atoms, 480 k-points, 240-point k-mesh for the optics, 80 bands, k·p interpolation between the k-points): 49 s on 4 vCPUs (AMD EPYC)."]}}